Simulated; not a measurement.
{"formula": "SiC", "space_group": "P6_3mc", "property": "point defect", "of": {"defect": "interstitial Ta"}, "method": {"name": "DD-RSH-CAM supercell at one k-point, with the atoms relaxed from where r²SCAN left them after a search in PBEsol, and corrected for its size, with r²SCAN's changes of energy in a larger supercell of 184 atoms", "program": "VASP 6.6.1, with our DFT code for the band gap and the permittivities, and pydefect 0.10.1 for the correction", "known_error": "Only four levels of V to Ni in semiconductors were checked, which were 0.5 eV from measured ones on average and up to 1.2; those tests had no larger supercell, no relaxation in the hybrid and no 4d or 5d guest. This method failed a later check on impurities of many sorts, though it would have passed without the cases in Ge. It missed 6 of 24 measured levels, and we allowed at most a fifth. With each missed one put at a band edge, it was off by 19% of the gap on average, and a guess of mid-gap by 28%. That leaves out 82 more, which it hadn't settled or hadn't been run for. Of the 17 in hosts other than Ge it missed 3, and was off by 14%, against that guess's 25%."}, "notes": ["Charges from +5 to −1 were calculated, in a supercell of 96 atoms whose images lie 10.1 Å apart. There, at one mean-value k-point, away from Γ, VASP relaxed 37 defect structures with PBEsol, and then, with r²SCAN, the best at each charge that the defect held. A relaxation stops, often at its first step in the second functional, once it is predicted to gain under 4 meV more in the first or 8 meV in the second, and that gain is counted. One that runs out of steps may have up to 50 meV left. The size correction (after Kumagai and Oba) uses a static permittivity of 9.8 to 10.4 by axis.", "Each charge's spin was chosen at a k-point that splits degenerate levels, and in PBEsol unless another came close there, so a higher one may be the true one. Only its likeliest places were calculated, so a lower one may have been missed. Only the nearest neighbours are listed, so longer bonds may be left out.", "Spin–orbit coupling is left out, though it is strong in the 5d shell of Ta, so any level or spin that involves that shell is less sure.", "The remaining notes are on the crystal's structure and ground state.", "A crystal with this formula and space group has been made, but this one began from another, predicted structure, and needn't have the same arrangement of atoms.", "The gap in r²SCAN is typically 20 to 30% too narrow, by our tests."], "caution": "Some of these results are doubtful; see the notes after them.", "values": {"host_band_gap_eV": 3.36, "stable_charges": [5, 4, 3, 2, 1, 0, -1], "transition_levels": [{"charges": "+5/+4", "above_valence_band_eV": 0.1, "below_conduction_band_eV": 3.26}, {"charges": "+4/+3", "above_valence_band_eV": 0.4, "below_conduction_band_eV": 2.95}, {"charges": "+3/+2", "above_valence_band_eV": 1.23, "below_conduction_band_eV": 2.12}, {"charges": "+2/+1", "above_valence_band_eV": 1.8, "below_conduction_band_eV": 1.56}, {"charges": "+1/0", "above_valence_band_eV": 2.47, "below_conduction_band_eV": 0.89}, {"charges": "0/-1", "above_valence_band_eV": 2.87, "below_conduction_band_eV": 0.49}], "capture_of_a_carrier": {"charge_before": 1, "captures": "hole", "zero_phonon_line_eV": 1.8, "relaxation_energy_eV": 0.32, "mean_phonon_energy_meV": 90, "huang_rhys_factor": 3.5, "classical_barrier_to_nonradiative_capture_eV": 1.75, "emission_peak_if_radiative_eV": 1.48, "emission_width_at_300_K_eV": 0.41}}, "structure": {"cell": {"a": 3.078, "c": 10.076}, "sites": [["Si", "2a", 0, 0, 0], ["Si", "2b", "1/3", "2/3", 0.2501], ["C", "2a", 0, 0, 0.1874], ["C", "2b", "1/3", "2/3", 0.4381]], "relaxed_in": "r²SCAN", "starting_structure": "a calculated one from the Alexandria database"}, "ground_state": {"method": "r²SCAN", "program": "our DFT code", "energy_above_hull_meV_per_atom": 0, "magnetic_order": "none"}, "notes_on_the_results": {"notes": ["VASP then relaxed the perfect cell and seven of the defect's structures in DD-RSH-CAM, on the same lattice. The perfect cell's atoms hardly moved. The valence-band top is the perfect cell's highest level, moved by r²SCAN's step from its k-point to the true top, and the gap of 3.4 eV is DD-RSH-CAM's by our DFT code. DD-RSH-CAM's share of exact exchange falls from 100% at short range to 15% at long range, which is the inverse of the crystal's electronic permittivity, and is half way between at 0.3 Å.", "With r²SCAN, VASP also relaxed the states that are stable or nearly so in a larger supercell, of 184 atoms whose images lie 13.0 Å apart, and corrected them likewise. That changed their energies by −0.20 eV at +5, −0.11 eV at +4, −0.09 eV at +3, −0.07 eV at +2, −0.08 eV at +1, −0.03 eV at 0 and −0.08 eV at −1. DD-RSH-CAM wasn't run in that cell, and its energies at those charges are given the same changes.", "As the Fermi level rises through the gap, the defect's charge goes from +5 to +4, then +3, then +2, then +1, then 0, then −1. (+5/+4) lies 0.10 eV above the valence-band top and 3.26 eV below the conduction-band bottom. (+4/+3) lies 0.40 eV above the valence-band top and 2.95 eV below the conduction-band bottom. (+3/+2) lies 1.23 eV above the valence-band top and 2.12 eV below the conduction-band bottom. (+2/+1) lies 1.80 eV above the valence-band top and 1.56 eV below the conduction-band bottom. (+1/0) lies 2.47 eV above the valence-band top and 0.89 eV below the conduction-band bottom. (0/−1) lies 2.87 eV above the valence-band top and 0.49 eV below the conduction-band bottom.", "Counting from the valence-band top, the study from r²SCAN's energies, in HSE06's gap of 3.1 eV, has (+5/+4) at 0.05 eV; (+4/+3) at 0.37 eV; (+3/+2) at 1.15 eV; (+2/+1) at 1.75 eV; (+1/0) at 2.49 eV; (0/−1) at 2.83 eV. That puts (+5/+4) 3.10 eV, (+4/+3) 2.77 eV, (+3/+2) 1.99 eV, (+2/+1) 1.39 eV, (+1/0) 0.65 eV and (0/−1) 0.31 eV below HSE06's conduction-band bottom.", "At a charge of +3, it has 5 C at 1.92 to 2.32 Å and 1 Si at 2.27 Å. At a charge of +2, with one unpaired electron and 64% of the atoms' spin on one Ta, it has 5 C at 2.03 to 2.34 Å and 3 Si at 2.26 to 2.33 Å. At a charge of +4, with one unpaired electron and 63% of the atoms' spin on one Ta, it has 5 C at 1.94 to 2.37 Å and 1 Si at 2.32 Å. At a charge of +1, it has 6 C at 2.11 to 2.44 Å and 5 Si at 2.26 to 2.49 Å. At a charge of +5, it has 3 C at 2.00 Å and 3 Si at 2.41 Å.", "The defect's own relaxation in DD-RSH-CAM gained 0.02 eV at +5, 0.01 eV at +4, 0.01 eV at +3, 0.01 eV at +2, 0.02 eV at +1, 0.01 eV at 0 and 0.01 eV at −1.", "At a charge of +1 the defect can capture a hole from the valence-band top, which frees 1.80 eV. The atoms then move, by 1.2 amu^½ Å in mass-weighted distance, and give 0.32 eV to phonons, so the emission peaks at 1.48 eV. Of that relaxation, 0.10 eV is the correction for the cell's size, mostly for the ions' polarisation beyond it. The motion and its forces are only those within the cell. By the forces that set off that motion, the phonons' mean energy is 90 meV, and so the Huang–Rhys factor is 3.5. That makes the band 0.40 eV wide at half its height in the cold, and 0.41 eV at 300 K. The two states' parabolas cross 1.7 eV up, which is the classical barrier to capture without light. Any error in DD-RSH-CAM's gap passes into these energies. Stiff modes rule the phonons' mean energy, so the Huang–Rhys factor is a lower bound. This isn't the light of a transition within Ta's own d or f shells, which wasn't calculated. This hybrid's light wasn't checked against measurement.", "Where Ta has a partly filled d or f shell, its levels are less sure, since its starting structures and spins come from semilocal functionals, and a hybrid too can misplace such a shell. That near the valence-band top, and at so high a charge, (+5/+4) may not lie in the gap at all, given the error of the correction for the cell's size. At a charge of +5 the correction for the cell's size is 5.5 eV. It takes the charge as a point, and hasn't been tested here at so high a charge, so what rests on that state is less sure than usual.", "In r²SCAN another spin lay about as low at a charge of +1. The hybrid may not have been run with that spin, so such a charge may be more stable than it seems here.", "The functionals r²SCAN, HSE06 and DD-RSH-CAM agree that this defect can turn positive (a donor level) or negative (an acceptor level), but not on its charges: in r²SCAN and DD-RSH-CAM it is stable at a charge of +5, +4, +3, +2, +1, 0 and −1; in HSE06 at +4, +3, +2, +1, 0 and −1. A level counts here however deep it is, and needn't dope the crystal. Of the levels that can be compared, (+1/0) differs most: r²SCAN, HSE06 and DD-RSH-CAM put it 79%, 76% and 74% of the way up their gaps, and differ by 5% of the gap. These results aren't independent: each hybrid starts from r²SCAN's structures and spins and tries no other charge, and r²SCAN takes HSE06's band edges.", "Across a series of dopants between the atoms in this crystal, r²SCAN, HSE06 and DD-RSH-CAM mostly agree on the trend of the levels that all three give as values. Among 19 dopants, 210 pairs of those levels have the same charges and lie at least 5% of the gap apart in some functional, and all three put 181 of these pairs in the same order. That leaves out any level that one of them doesn't settle, on which they may agree less. On whether a dopant can turn positive, negative, both or neither anywhere in the gap, they agree for 19 of the 19 whose stable charges all three give."]}, "run_times": {"this_property": ["Our DFT code, r²SCAN DFPT permittivity and Born charges with their ground state (8 atoms, 192 k-points, further k-points of its own for the field's response): 10 s on 4 vCPUs (AMD EPYC).", "Our DFT code, RPA@r²SCAN dielectric matrix at one q-point with its ground state (8 atoms, 9 k-points, 742 empty bands, 150 eV screening cutoff): 9 s on 4 vCPUs (AMD EPYC).", "Our DFT code, DD-RSH-CAM single point (8 atoms, 192 k-points): 10 s on 16 vCPUs (AMD EPYC).", "Our DFT code, DD-RSH-CAM's screened stand-in single point with band energies (8 atoms, 192 k-points, bands at 2 k-points): 21 s on 16 vCPUs (AMD EPYC).", "Our DFT code, r²SCAN single point (8 atoms, 192 k-points): 10 s on 4 vCPUs (Intel Xeon).", "Our DFT code, HSE06 single point with band energies (8 atoms, 192 k-points, bands at 2 k-points): 10 s on 16 vCPUs (Intel Xeon).", "Our DFT code, r²SCAN single point with band energies (8 atoms, 300 k-points, bands at 4 k-points): 7 s on 4 vCPUs (Intel Xeon).", "Our DFT code, r²SCAN DFPT Γ-point phonons, permittivity and Born charges with their ground state (8 atoms, 192 k-points, further k-points of its own for the field's response): 13 s on 16 vCPUs (Intel Xeon).", "pydefect, finite-size charge corrections, 55 runs: 1 to 4 s each on 4 vCPUs (AMD EPYC), summing to 2.2 min.", "Its runs, timed or not, include those on the perfect crystal, and the semilocal search for the defect's structures."]}}